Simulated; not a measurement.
{"material": "amorphous SiO₂/largely crystalline HfO₂ with an oxide layer of 50% Ti and 50% U", "family": "dipole layers between amorphous silica and largely crystalline hafnia", "design": {"dopant": "U", "codopant": "Ti", "share": 50}, "added_cations_1e14_per_cm2": {"Ti": 3.63, "U": 3.63}, "method": "Learned potentials made this structure. NEP89 quenched the two films, and PET-MAD relaxed them, and then, with every mass set to 25 u, melted the middle of the stack at 5000 K, held it at 3200 K for 4.5 ps, cooled it to 1400 K in 9 ps and then to 100 K, and relaxed it. r²SCAN at 500 eV (PAW, Γ point, dipole correction) then relaxed it for up to 12 steps, towards 0.12 eV/Å. Atoms tagged 0 stayed where the potentials put them, and those tagged 2 moved as one body. The undoped stacks' and crystalline oxides' values were calculated beforehand in the DFT code, with the same PAW files. A threshold shift is the vacuum step of a blank, which is the same stack with a layer of HfO₂, less this stack's.", "check_against_measurements": "This method missed its check: for six elements, differences between mean shifts were 0.32 V off, where 0.25 was allowed and predicting no change gives 0.44. That supports a large change's direction, and not its size. The other quantities are unchecked. Measured with Ti alone, in other stacks: about +0.25 V for 1 nm of its oxide (Maeng et al., Applied Physics Letters 96, 082905, 2010). No measured shift was compared for U.", "limits": "There is no silicon channel, gate metal or fixed charge, and the layer was put at the interface by hand. The potentials have no explicit long-range electrostatics. PET-MAD's energies favour large dipoles more than r²SCAN's do, so it probably exaggerates differences between layers. The slab's free faces can set its gap. The melt's height is fixed by an assumed volume for each oxide, which the added thickness mostly repeats.", "note": "This is one small glass. Its step scatters from glass to glass by 0.6 to 1.2 V, depending on the layer, so only the mean of many is a prediction. A state's shares are as the DFT code divides it among the atoms, and another division would give other shares.", "zero_of_the_shifts": "The blank only adds HfO₂ to HfO₂, which should shift nothing, yet its vacuum step lies 0.26 ± 0.05 V from that of the stack with no layer, for an unknown cause. So the zero of these shifts is unsure by about that much, and those from the blank were mostly more negative than the measured ones. This layer's mean shift is negative from the blank and positive from the stack with no layer, so the calculation doesn't show which way it moves a threshold.", "threshold_shift_of_all_cells_V": {"mean": -0.193, "standard_error": 0.068, "cells": 116, "mean_from_the_stack_with_no_layer": 0.072}, "r2SCAN": {"vacuum_step_hafnia_less_silica_eV": -0.866, "slab_gap_eV": 1.208, "highest_filled_state_shares": {"O": 0.94, "Si": 0.0, "Hf": 0.06, "U": 0.01, "Ti": 0.0}, "lowest_empty_state_shares": {"O": 0.14, "Si": 0.01, "Hf": 0.0, "U": 0.84, "Ti": 0.01}, "threshold_shift_V": -0.824, "largest_force_left_eV_per_angstrom": 0.079, "dopants": {"Ti": {"effective_coordination_number": 4.52, "oxygen_bond_angstrom": 1.887, "share_of_its_oxygens_on_Si": 0.06, "share_of_its_oxygens_on_Hf": 0.65}, "U": {"effective_coordination_number": 4.57, "oxygen_bond_angstrom": 2.013, "share_of_its_oxygens_on_Si": 0.26, "share_of_its_oxygens_on_Hf": 0.26}}, "Si_O_Si_bridges": 43, "oxygens_on_one_Si": 10, "O_O_bonds": 0}, "structure_from_the_learned_potentials": {"cell_angstrom": [10.5, 10.5, 30.0], "elements": "O O O O O O O O O Si O O Si Si O Si Si Si O O O O O O O Si O O O O O Si O O O O O O O O O O Si Si Si O Si O O O Si O O O Si Si O O Si Si Si O Si O Si Si O O Si O Si Si O Hf O O O O O O O Hf Hf O O O Hf Hf O Hf O O O Hf Hf O Hf O O O Hf O O O O O O Hf O O O O Hf O O Hf O Hf Hf O O O O Hf O Hf O O O O O Hf O Hf Hf O Hf Hf O Hf O Hf O O U O O Ti O O O O O O O Ti U Ti O U O O O O O O O O U Ti O O", "tags": "1001000100101011101011011101100011011110001100100000001011101111101100002221211212211121211222111111121212112122211111221221121112222212212221221111111111111111111111111111", "positions_angstrom": [[2.498, 2.476, 10.725], [7.977, 2.748, 7.065], [0.426, 9.484, 7.647], [3.322, 2.007, 16.246], [2.584, 2.646, 5.937], [4.185, 0.449, 6.398], [9.515, 9.741, 5.46], [1.674, 5.603, 10.11], [2.039, 4.202, 7.964], [7.746, 1.691, 8.26], [0.075, 9.66, 12.303], [6.371, 1.012, 7.804], [2.568, 1.166, 9.72], [0.568, 9.525, 6.021], [9.506, 7.298, 18.95], [5.212, 4.815, 9.778], [1.524, 6.689, 11.274], [9.56, 9.828, 8.435], [6.165, 9.611, 10.813], [1.297, 8.131, 5.523], [8.561, 6.042, 10.375], [3.979, 0.394, 9.897], [8.597, 4.931, 5.823], [1.278, 8.124, 10.576], [7.442, 2.126, 9.815], [2.566, 3.062, 12.284], [0.085, 3.268, 6.435], [0.967, 8.202, 17.486], [5.284, 5.571, 11.239], [8.351, 9.051, 7.679], [9.152, 0.88, 8.265], [5.559, 10.349, 7.056], [4.037, 3.723, 12.665], [0.172, 6.403, 12.131], [2.138, 6.81, 7.699], [1.398, 0.209, 10.302], [9.367, 9.457, 10.003], [3.266, 4.201, 18.091], [1.362, 4.099, 12.635], [9.245, 4.48, 8.407], [2.243, 1.184, 8.09], [7.773, 6.522, 7.774], [9.004, 6.448, 11.88], [3.734, 8.159, 12.057], [9.147, 3.828, 6.899], [1.614, 5.299, 5.64], [5.445, 4.559, 12.528], [8.038, 7.598, 5.438], [1.598, 0.23, 5.688], [6.657, 4.666, 9.034], [1.607, 3.85, 6.445], [4.051, 5.562, 8.957], [10.165, 6.702, 6.803], [6.602, 9.758, 5.917], [6.215, 2.506, 10.817], [1.216, 6.734, 6.364], [2.42, 1.833, 13.359], [5.054, 8.392, 12.944], [4.872, 9.527, 9.846], [2.69, 1.112, 6.52], [5.97, 5.012, 15.554], [2.828, 6.804, 12.248], [9.129, 9.439, 11.611], [4.059, 8.254, 10.449], [1.397, 9.536, 11.394], [8.066, 5.465, 8.955], [4.976, 3.211, 9.995], [8.52, 7.991, 12.071], [8.619, 6.443, 6.402], [5.19, 9.317, 8.288], [2.451, 5.576, 8.712], [8.099, 9.102, 6.068], [5.51, 3.798, 22.745], [4.04, 7.299, 24.132], [2.744, 2.052, 24.507], [4.214, 5.529, 20.352], [5.187, 9.048, 24.558], [7.29, 5.498, 20.867], [5.821, 5.252, 13.938], [8.04, 3.8, 22.555], [5.733, 1.241, 16.774], [6.626, 5.548, 23.036], [1.376, 2.052, 23.032], [1.658, 2.092, 20.938], [7.564, 10.153, 14.848], [9.395, 0.251, 18.816], [1.377, 9.05, 23.03], [8.919, 3.672, 16.778], [10.438, 2.048, 24.559], [2.998, 0.259, 20.324], [8.813, 3.324, 18.726], [2.745, 9.053, 24.505], [2.744, 5.555, 24.506], [4.04, 0.299, 24.135], [7.709, 3.552, 20.372], [6.03, 3.924, 18.742], [2.697, 4.017, 20.373], [5.55, 8.976, 16.453], [3.927, 1.962, 19.609], [5.214, 3.586, 15.844], [5.234, 5.918, 18.546], [2.79, 7.3, 22.548], [8.717, 8.402, 16.698], [5.185, 5.548, 24.558], [6.739, 1.903, 14.131], [7.994, 5.552, 24.512], [1.07, 3.791, 19.194], [4.669, 2.69, 17.917], [0.26, 3.801, 22.746], [6.85, 9.056, 20.983], [0.261, 7.301, 22.745], [10.438, 9.05, 24.558], [9.291, 7.3, 24.138], [9.287, 9.1, 20.76], [6.681, 1.945, 20.881], [0.006, 4.927, 13.939], [2.003, 10.262, 15.689], [0.103, 9.094, 19.263], [4.039, 3.798, 24.136], [8.04, 0.3, 22.553], [9.226, 2.01, 20.794], [7.996, 2.052, 24.513], [8.041, 7.299, 22.554], [0.125, 1.963, 19.384], [1.724, 5.667, 20.927], [6.627, 2.051, 23.038], [3.582, 7.217, 18.492], [8.167, 0.08, 12.257], [1.524, 8.774, 20.714], [2.79, 0.301, 22.549], [5.512, 0.301, 22.746], [9.293, 0.299, 24.136], [0.261, 0.3, 22.742], [1.375, 5.552, 23.032], [3.124, 7.366, 20.506], [5.187, 2.049, 24.562], [6.628, 9.05, 23.035], [8.015, 0.223, 20.447], [5.514, 7.299, 22.744], [9.29, 3.8, 24.139], [7.996, 9.053, 24.51], [7.953, 7.435, 20.352], [2.787, 3.801, 22.551], [10.437, 5.551, 24.56], [7.232, 9.911, 16.867], [6.85, 10.307, 18.713], [5.252, 6.05, 16.534], [8.578, 1.546, 14.646], [4.721, 0.284, 14.196], [8.358, 1.663, 16.405], [10.442, 6.497, 15.19], [1.355, 0.32, 19.153], [0.473, 2.431, 17.219], [3.002, 7.569, 15.494], [6.653, 3.597, 11.956], [5.207, 1.819, 15.145], [3.289, 8.708, 16.817], [1.417, 4.087, 17.319], [6.602, 7.211, 18.907], [6.166, 10.232, 12.88], [7.5, 4.822, 16.099], [2.717, 9.431, 12.328], [5.598, 1.338, 11.748], [8.717, 5.387, 13.033], [1.465, 3.864, 15.413], [3.537, 9.959, 18.143], [10.368, 5.117, 17.249], [10.303, 0.903, 14.492], [1.572, 1.596, 15.273], [10.074, 7.164, 16.895], [4.044, 9.111, 20.658], [9.4, 3.34, 14.725]]}, "structure_after_r2SCAN": {"cell_angstrom": [10.5, 10.5, 30.0], "elements": "O O O O O O O O O Si O O Si Si O Si Si Si O O O O O O O Si O O O O O Si O O O O O O O O O O Si Si Si O Si O O O Si O O O Si Si O O Si Si Si O Si O Si Si O O Si O Si Si O Hf O O O O O O O Hf Hf O O O Hf Hf O Hf O O O Hf Hf O Hf O O O Hf O O O O O O Hf O O O O Hf O O Hf O Hf Hf O O O O Hf O Hf O O O O O Hf O Hf Hf O Hf Hf O Hf O Hf O O U O O Ti O O O O O O O Ti U Ti O U O O O O O O O O U Ti O O", "tags": "1001000100101011101011011101100011011110001100100000001011101111101100002221211212211121211222111111121212112122211111221221121112222212212221221111111111111111111111111111", "positions_angstrom": [[2.47, 2.417, 10.631], [7.977, 2.748, 7.065], [0.426, 9.484, 7.647], [3.242, 1.471, 16.122], [2.584, 2.646, 5.937], [4.185, 0.449, 6.398], [9.515, 9.741, 5.46], [1.625, 5.526, 10.079], [2.039, 4.202, 7.964], [7.746, 1.691, 8.26], [0.104, 9.553, 12.275], [6.371, 1.012, 7.804], [2.546, 1.088, 9.694], [0.568, 9.525, 6.021], [9.214, 6.699, 18.668], [5.2, 4.765, 9.745], [1.447, 6.591, 11.25], [9.56, 9.828, 8.435], [6.156, 9.451, 10.771], [1.297, 8.131, 5.523], [8.542, 6.109, 10.335], [3.935, 0.284, 9.911], [8.597, 4.931, 5.823], [1.234, 8.022, 10.528], [7.443, 2.108, 9.816], [2.477, 2.926, 12.201], [0.085, 3.268, 6.435], [0.75, 7.64, 17.282], [5.238, 5.482, 11.224], [8.351, 9.051, 7.679], [9.152, 0.88, 8.265], [5.559, 10.349, 7.056], [3.917, 3.619, 12.585], [0.098, 6.311, 12.104], [2.138, 6.81, 7.699], [1.377, 0.126, 10.271], [9.346, 9.448, 10.004], [3.002, 3.614, 17.923], [1.241, 3.933, 12.495], [9.245, 4.48, 8.407], [2.243, 1.184, 8.09], [7.773, 6.522, 7.774], [8.942, 6.436, 11.86], [3.698, 7.995, 11.979], [9.147, 3.828, 6.899], [1.614, 5.299, 5.64], [5.327, 4.441, 12.483], [8.038, 7.598, 5.438], [1.598, 0.23, 5.688], [6.657, 4.666, 9.034], [1.607, 3.85, 6.445], [4.051, 5.562, 8.957], [10.165, 6.702, 6.803], [6.602, 9.758, 5.917], [6.171, 2.417, 10.784], [1.216, 6.734, 6.364], [2.302, 1.642, 13.199], [5.029, 8.2, 12.856], [4.826, 9.431, 9.821], [2.69, 1.112, 6.52], [5.75, 4.694, 15.443], [2.768, 6.676, 12.195], [9.143, 9.421, 11.614], [4.034, 8.13, 10.376], [1.396, 9.43, 11.333], [8.066, 5.465, 8.955], [4.97, 3.151, 9.93], [8.494, 7.991, 12.091], [8.619, 6.443, 6.402], [5.19, 9.317, 8.288], [2.451, 5.576, 8.712], [8.099, 9.102, 6.068], [5.105, 3.164, 22.474], [3.636, 6.665, 23.862], [2.34, 1.418, 24.237], [3.842, 4.951, 20.174], [4.782, 8.414, 24.287], [6.903, 4.89, 20.566], [5.686, 5.144, 13.882], [7.635, 3.166, 22.284], [5.693, 0.955, 16.621], [6.222, 4.914, 22.765], [0.971, 1.417, 22.762], [1.259, 1.459, 20.662], [7.386, 9.708, 14.597], [8.97, -0.348, 18.444], [0.972, 8.416, 22.76], [8.684, 3.184, 16.548], [10.033, 1.414, 24.288], [2.6, -0.383, 20.096], [8.52, 2.776, 18.463], [2.341, 8.419, 24.234], [2.339, 4.92, 24.236], [3.635, -0.336, 23.864], [7.356, 2.941, 20.105], [5.741, 3.353, 18.576], [2.342, 3.418, 20.166], [5.403, 8.675, 16.21], [3.578, 1.354, 19.465], [4.928, 3.279, 15.543], [4.974, 5.351, 18.458], [2.385, 6.666, 22.277], [8.534, 7.984, 16.487], [4.78, 4.914, 24.287], [6.628, 1.557, 13.996], [7.59, 4.917, 24.241], [0.749, 3.192, 18.942], [4.383, 2.079, 17.845], [-0.145, 3.167, 22.475], [6.503, 8.43, 20.707], [-0.144, 6.667, 22.474], [10.034, 8.416, 24.287], [8.886, 6.666, 23.867], [8.945, 8.529, 20.458], [6.317, 1.33, 20.59], [-0.201, 4.597, 13.736], [1.918, 9.754, 15.478], [-0.253, 8.542, 18.964], [3.634, 3.164, 23.865], [7.636, -0.334, 22.283], [8.864, 1.37, 20.489], [7.592, 1.418, 24.242], [7.637, 6.665, 22.283], [-0.221, 1.38, 19.099], [1.32, 5.044, 20.655], [6.223, 1.416, 22.767], [3.304, 6.659, 18.275], [8.24, 0.108, 12.293], [1.152, 8.213, 20.429], [2.385, -0.334, 22.278], [5.107, -0.334, 22.475], [8.888, -0.336, 23.866], [-0.143, -0.334, 22.471], [0.971, 4.918, 22.761], [2.723, 6.769, 20.262], [4.782, 1.415, 24.292], [6.223, 8.416, 22.764], [7.621, -0.384, 20.187], [5.109, 6.665, 22.474], [8.885, 3.165, 23.869], [7.591, 8.418, 24.24], [7.65, 6.832, 20.114], [2.383, 3.166, 22.28], [10.033, 4.916, 24.29], [7.114, 9.534, 16.676], [6.457, 9.772, 18.46], [5.008, 5.657, 16.465], [8.527, 1.193, 14.292], [4.566, 0.094, 13.944], [8.261, 1.198, 16.075], [10.317, 6.085, 15.016], [0.985, -0.268, 18.838], [0.258, 1.883, 16.95], [2.887, 7.079, 15.268], [6.545, 3.465, 11.976], [5.092, 1.535, 15.016], [3.154, 8.167, 16.629], [1.186, 3.547, 17.128], [6.324, 6.687, 18.674], [6.115, 10.04, 12.793], [7.264, 4.391, 15.985], [2.723, 9.296, 12.25], [5.588, 1.181, 11.646], [8.574, 5.29, 12.901], [1.326, 3.299, 15.224], [3.303, 9.418, 17.971], [10.149, 4.583, 16.983], [10.255, 0.538, 14.331], [1.516, 1.109, 15.098], [9.839, 6.654, 16.707], [3.66, 8.485, 20.458], [9.171, 2.981, 14.42]]}, "run_times": ["melt and quench of 2 cells with the learned potential PET-MAD, 64 runs (172 atoms): 2,239 to 7,518 s each on 4 vCPUs (AMD EPYC, Intel Xeon).", "r²SCAN relaxation, 127 runs (172 atoms): 419 to 7,161 s each on 16 vCPUs (AMD EPYC, Intel Xeon).", "HSE06 single point, 3 runs (172 atoms): 728 to 854 s each on 16 vCPUs (AMD EPYC)."]}